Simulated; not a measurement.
{"material": "CrB on AlGaAs₂(110)", "family": "metallic compounds on III–V and II–VI semiconductors", "design": {"semiconductor": "AlGaAs2", "face": "(110)", "contact": "CrB"}, "name": "CrB on AlGaAs₂(110)", "semiconductor": "AlGaAs2", "semiconductor_face": "(110)", "contact": "CrB", "contact_structure": "relaxed from COD 9008948", "contact_space_group": "Cmcm", "spin": "none, so any magnetic order is left out", "terminating_element": null, "segregated_element": null, "method": "Periodic cells of alternating semiconductor and contact, each with two interfaces and its own orientation of the contact, which takes the strain. The learned potential PET-MAD chose each cell's endings and arrangement. Our DFT code then relaxed all but the semiconductor's middle in r²SCAN (PAW, 480 eV). A barrier joins r²SCAN's Fermi level to the bulk's HSE06 band edges through the electrostatic potential in that middle, with spin–orbit coupling in the valence edge. It and the interface energy are means of the cell's two interfaces. The interface energy is against the bulk semiconductor and the strained contact, whose strain energy is the learned potential's, at the chemical potentials given, which are in the middle of any range that is left free, and against the pure element for any added atoms. That with no reservoir has each cell at the potentials that favour it least, of those that the two crystals allow with the difference between the two mixed elements held as given. A relaxation has settled once its forces are under 0.12 eV/Å and the next step promises under 0.03 eV, or once they are under 0.35 eV/Å and two steps have gained under 0.03 eV.", "check_against_measurements": {"summary": "This method failed its comparison with measurements on such contacts. Against 47 published barriers of cleanly laid contacts on III–V crystals, nearly all pure metals and two on an antimony-covered face, it was 0.30 eV off (root mean square), and 0.19 eV too low on average. The difference between two contacts on one crystal was 0.22 eV off, which is worse than the 0.17 eV of predicting none, though the difference between two semiconductors under one metal did beat that. These compounds, the ordered alloys and interface energies are unchecked. So these values are this method's, and aren't known to be a real contact's.", "properties": {}}, "notes": ["arsenic's chemical potential is against its layers as r²SCAN relaxed them, which lie much further apart than in grey arsenic", "every interface is clean and at 0 K; the search lets the outer 3 to 4 Å of each crystal mix, which for a reactive metal can take up most or all of the contact, as that may be only 11 Å thick", "the search is short and can miss the lowest arrangement, and the barriers have no image lowering or band bending", "the k-mesh is shifted to leave out the zone's centre, so states at a band's very edge aren't sampled; a negative barrier means that the Fermi level lies in the band, and its size is rough", "VASP supplied the band edges' small steps from the k-mesh to the true extrema, and the spin–orbit shift", "the two mixed elements' chemical potentials differ as the energies of formation of AlAs and GaAs do, or as nearly as the contact allows", "AlGaAs₂ is an ordered crystal, which stands for the alloy with equal parts", "a parent compound's calculated gap is 0.2 to 0.4 eV too narrow, so this crystal's is probably narrower than the real alloy's"], "electron_barrier_eV": 0.68, "hole_barrier_eV": 1.06, "hse06_band_gap_eV": 1.74, "interface_energy_J_per_m2": 2.08, "interface_energy_with_no_reservoir_J_per_m2": 2.26, "values_are": "means over the cells", "cells_without_a_result": 0, "barrier_standard_error_eV": 0.17, "barrier_standard_error_is": "from these cells' scatter", "chemical_potentials_against_the_elements_eV": {"Al": -0.79, "Ga": -0.45, "As": -0.45, "Cr": -0.54, "B": -0.54}, "cells": [{"contact_face": "(010)", "contact_strains_percent": [3.8, -2.4], "area_angstrom2": 68.3, "formula": "Al22As40B64Cr64Ga19", "electron_barrier_eV": 0.67, "hole_barrier_eV": 1.07, "interface_energy_J_per_m2": 1.98, "k_mesh": [6, 2, 1], "largest_force_eV_per_angstrom": 0.114, "relaxation_settled": true, "thickest_mixed_layer_angstrom": 0.0, "contact_atoms": 128, "contact_atoms_over_3.6_angstrom_from_the_semiconductors": 82, "structure_from_the_learned_potential": {"lattice_angstrom": [[0.0, 5.667, 0.0], [-12.044, 0.0, 0.0], [-5.517, 1.465, 41.941]], "species": ["Cr", "Cr", "Cr", "Cr", "Cr", "Cr", "Cr", "Cr", "B", "B", "B", "B", "B", "B", "B", "B", "B", "B", "B", "B", "B", "B", "B", "B", "Cr", "Cr", "Cr", "Cr", "Cr", "Cr", "Cr", "Cr", "Al", "Al", "As", "As", "As", "Al", "Al", "Ga", "As", "As", "As", "Ga", "Ga", "Ga", "Al", "Al", "Al", "As", "As", "As", "Ga", "As", "Ga", "As", "Ga", "As", "Al", "Al", "Al", "As", "As", "As", "Ga", "As", "Ga", "As", "Ga", "As", "Al", "Al", "Al", "As", "As", "As", "Ga", "As", "Ga", "As", "Ga", "As", "Al", "Al", "Al", "As", "As", "As", "Ga", "As", "Ga", "As", "Ga", "As", "As", "As", "As", "Al", "Al", "Al", "Ga", "Ga", "As", "Ga", "As", "As", "As", "As", "Al", "Al", "Al", "As", "As", "Cr", "Cr", "Cr", "Cr", "Cr", "Cr", "Cr", "Cr", "B", "B", "B", "B", "B", "B", "B", "B", "B", "B", "B", "B", "B", "B", "B", "B", "Cr", "Cr", "Cr", "Cr", "Cr", "Cr", "Cr", "Cr", "Cr", "Cr", "Cr", "Cr", "Cr", "Cr", "Cr", "Cr", "B", "B", "B", "B", "B", "B", "B", "B", "B", "B", "B", "B", "B", "B", "B", "B", "Cr", "Cr", "Cr", "Cr", "Cr", "Cr", "Cr", "Cr", "Cr", "Cr", "Cr", "Cr", "Cr", "Cr", "Cr", "Cr", "B", "B", "B", "B", "B", "B", "B", "B", "B", "B", "B", "B", "B", "B", "B", "B", "Cr", "Cr", "Cr", "Cr", "Cr", "Cr", "Cr", "Cr"], "cartesian_positions_angstrom": [[-1.0, 0.457, -16.315], [-1.0, 3.279, -16.314], [-4.019, 0.452, -16.32], [-4.018, 3.285, -16.317], [-7.035, 0.456, -16.316], [-7.035, 3.279, -16.315], [-10.04, 0.453, -16.285], [-10.04, 3.279, -16.28], [-2.521, 4.702, -15.683], [-5.517, 4.701, -15.684], [-2.513, 1.869, -15.665], [-11.545, 4.701, -15.66], [-8.537, 4.701, -15.661], [-5.524, 1.869, -15.666], [-8.534, 1.867, -15.625], [-11.548, 1.867, -15.624], [-1.017, 4.702, -14.754], [-7.021, 4.701, -14.755], [-10.041, 4.698, -14.704], [-4.019, 1.866, -14.703], [-4.019, 4.708, -14.69], [-1.025, 1.868, -14.678], [-7.013, 1.868, -14.681], [-10.041, 1.863, -14.651], [-2.507, 0.436, -14.048], [-2.519, 3.302, -14.036], [-5.531, 0.436, -14.049], [-5.518, 3.302, -14.038], [-8.505, 0.43, -13.999], [-11.576, 0.43, -13.997], [-8.494, 3.306, -13.978], [-11.585, 3.306, -13.977], [-4.019, 1.838, -12.472], [-1.118, 1.897, -12.394], [-7.019, 4.711, -12.395], [-10.037, 4.67, -12.439], [-1.01, 4.709, -12.396], [-10.034, 1.903, -12.37], [-6.915, 1.896, -12.398], [-4.015, 4.629, -12.289], [-2.015, 1.547, -10.061], [-10.031, 1.281, -10.008], [-6.003, 1.551, -10.068], [-4.009, 5.656, -10.07], [-0.133, 5.637, -9.966], [-7.888, 5.637, -9.965], [-10.036, 2.788, -8.06], [-2.021, 2.862, -7.998], [-6.007, 2.86, -7.997], [0.001, 4.193, -8.023], [-4.016, 4.283, -8.037], [-8.026, 4.194, -8.024], [-8.029, 0.0, -6.022], [-10.037, 1.422, -6.022], [-4.015, 0.0, -6.022], [-6.022, 1.422, -6.022], [0.0, 0.0, -6.022], [-2.007, 1.422, -6.022], [-10.037, 2.833, -4.015], [-6.022, 2.833, -4.015], [-2.007, 2.833, -4.015], [-8.029, 4.245, -4.015], [-4.015, 4.245, -4.015], [0.0, 4.245, -4.015], [-8.029, 0.0, -2.007], [-10.037, 1.422, -2.007], [-4.015, 0.0, -2.007], [-6.022, 1.422, -2.007], [0.0, 0.0, -2.007], [-2.007, 1.422, -2.007], [-10.037, 2.833, 0.0], [-6.022, 2.833, 0.0], [-2.007, 2.833, 0.0], [-8.029, 4.245, 0.0], [-4.015, 4.245, 0.0], [0.0, 4.245, 0.0], [-8.029, 0.0, 2.007], [-10.037, 1.422, 2.007], [-4.015, 0.0, 2.007], [-6.022, 1.422, 2.007], [0.0, 0.0, 2.007], [-2.007, 1.422, 2.007], [-10.037, 2.833, 4.015], [-6.022, 2.833, 4.015], [-2.007, 2.833, 4.015], [-8.029, 4.245, 4.015], [-4.015, 4.245, 4.015], [0.0, 4.245, 4.015], [-8.029, 0.0, 6.022], [-10.037, 1.422, 6.022], [-4.015, 0.0, 6.022], [-6.022, 1.422, 6.022], [0.0, 0.0, 6.022], [-2.007, 1.422, 6.022], [-4.02, 4.178, 8.001], [-0.004, 4.178, 8.001], [-8.033, 4.312, 8.101], [-6.057, 2.867, 7.997], [-10.01, 2.868, 7.998], [-2.011, 2.79, 8.036], [-4.13, 5.64, 9.91], [-11.936, 5.641, 9.91], [-2.01, 1.288, 9.973], [-8.033, 5.791, 10.11], [-5.987, 1.537, 10.048], [-10.078, 1.536, 10.048], [-4.969, 4.743, 12.347], [-11.089, 4.747, 12.346], [-2.004, 1.93, 12.326], [-5.134, 1.95, 12.356], [-10.922, 1.95, 12.357], [-2.007, 4.702, 12.397], [-8.032, 4.742, 12.44], [-0.485, 3.346, 13.948], [-3.534, 3.345, 13.948], [-0.489, 0.476, 13.962], [-3.529, 0.475, 13.962], [-9.542, 3.377, 13.975], [-6.521, 3.378, 13.975], [-9.554, 0.454, 13.984], [-6.509, 0.454, 13.986], [-8.032, 1.911, 14.557], [-5.038, 1.912, 14.62], [-11.026, 1.913, 14.62], [-2.01, 1.906, 14.616], [-2.009, 4.741, 14.673], [-11.04, 4.747, 14.703], [-5.023, 4.746, 14.703], [-8.031, 4.757, 14.709], [-6.539, 1.916, 15.581], [-9.525, 1.916, 15.581], [-3.52, 1.913, 15.587], [-0.5, 1.913, 15.587], [-0.504, 4.746, 15.623], [-3.516, 4.746, 15.623], [-6.528, 4.75, 15.631], [-9.536, 4.75, 15.631], [-2.009, 3.324, 16.246], [-2.009, 0.5, 16.248], [-11.039, 3.324, 16.259], [-5.024, 3.324, 16.259], [-8.031, 3.322, 16.259], [-11.041, 0.505, 16.262], [-5.021, 0.505, 16.262], [-8.031, 0.511, 16.264], [-3.513, 1.914, 17.862], [-3.513, 4.747, 17.869], [-6.526, 1.914, 17.863], [-6.524, 4.748, 17.873], [-9.535, 1.914, 17.862], [-9.536, 4.748, 17.873], [-0.505, 1.914, 17.861], [-0.505, 4.747, 17.869], [-5.019, 0.498, 18.498], [-5.019, 3.33, 18.497], [-8.031, 0.497, 18.499], [-8.031, 3.331, 18.498], [-11.044, 0.498, 18.496], [-11.044, 3.33, 18.496], [-2.01, 0.497, 18.493], [-2.01, 3.33, 18.492], [-3.514, 0.498, 19.508], [-3.514, 3.33, 19.508], [-6.525, 0.499, 19.511], [-6.525, 3.33, 19.51], [-9.538, 0.499, 19.51], [-9.538, 3.33, 19.51], [-0.506, 0.498, 19.507], [-0.506, 3.33, 19.507], [-5.017, 4.748, 20.139], [-5.017, 1.915, 20.137], [-8.03, 4.748, 20.138], [-8.03, 1.915, 20.136], [-11.044, 4.748, 20.136], [-11.044, 1.915, 20.135], [-2.01, 4.748, 20.137], [-2.01, 1.914, 20.136], [-3.513, 0.498, 21.757], [-3.513, 3.332, 21.758], [-6.52, 0.498, 21.755], [-6.52, 3.332, 21.756], [-9.536, 0.498, 21.752], [-9.536, 3.332, 21.752], [-0.507, 0.498, 21.754], [-0.507, 3.332, 21.754], [-5.017, 4.747, 22.386], [-5.017, 1.915, 22.385], [-8.029, 4.748, 22.379], [-8.029, 1.915, 22.378], [-11.044, 4.748, 22.378], [-11.044, 1.915, 22.377], [-2.011, 4.747, 22.386], [-2.011, 1.915, 22.385], [-3.514, 4.748, 23.404], [-3.514, 1.915, 23.403], [-6.523, 4.748, 23.393], [-6.523, 1.916, 23.393], [-9.536, 4.748, 23.39], [-9.536, 1.916, 23.389], [-0.506, 4.748, 23.392], [-0.506, 1.915, 23.392], [-5.016, 3.332, 24.035], [-5.016, 0.499, 24.028], [-8.028, 3.333, 24.021], [-8.029, 0.499, 24.018], [-11.043, 3.333, 24.021], [-11.042, 0.499, 24.017], [-2.011, 3.332, 24.035], [-2.01, 0.499, 24.028]]}, "structure_relaxed_in_r2scan": {"lattice_angstrom": [[0.0, 5.667, 0.0], [-12.044, 0.0, 0.0], [-5.517, 1.465, 41.96]], "species": ["Cr", "Cr", "Cr", "Cr", "Cr", "Cr", "Cr", "Cr", "B", "B", "B", "B", "B", "B", "B", "B", "B", "B", "B", "B", "B", "B", "B", "B", "Cr", "Cr", "Cr", "Cr", "Cr", "Cr", "Cr", "Cr", "Al", "Al", "As", "As", "As", "Al", "Al", "Ga", "As", "As", "As", "Ga", "Ga", "Ga", "Al", "Al", "Al", "As", "As", "As", "Ga", "As", "Ga", "As", "Ga", "As", "Al", "Al", "Al", "As", "As", "As", "Ga", "As", "Ga", "As", "Ga", "As", "Al", "Al", "Al", "As", "As", "As", "Ga", "As", "Ga", "As", "Ga", "As", "Al", "Al", "Al", "As", "As", "As", "Ga", "As", "Ga", "As", "Ga", "As", "As", "As", "As", "Al", "Al", "Al", "Ga", "Ga", "As", "Ga", "As", "As", "As", "As", "Al", "Al", "Al", "As", "As", "Cr", "Cr", "Cr", "Cr", "Cr", "Cr", "Cr", "Cr", "B", "B", "B", "B", "B", "B", "B", "B", "B", "B", "B", "B", "B", "B", "B", "B", "Cr", "Cr", "Cr", "Cr", "Cr", "Cr", "Cr", "Cr", "Cr", "Cr", "Cr", "Cr", "Cr", "Cr", "Cr", "Cr", "B", "B", "B", "B", "B", "B", "B", "B", "B", "B", "B", "B", "B", "B", "B", "B", "Cr", "Cr", "Cr", "Cr", "Cr", "Cr", "Cr", "Cr", "Cr", "Cr", "Cr", "Cr", "Cr", "Cr", "Cr", "Cr", "B", "B", "B", "B", "B", "B", "B", "B", "B", "B", "B", "B", "B", "B", "B", "B", "Cr", "Cr", "Cr", "Cr", "Cr", "Cr", "Cr", "Cr"], "cartesian_positions_angstrom": [[-1.003, 0.457, -16.323], [-1.002, 3.27, -16.324], [-4.019, 0.449, -16.333], [-4.02, 3.276, -16.333], [-7.035, 0.456, -16.324], [-7.034, 3.27, -16.324], [-10.04, 0.455, -16.295], [-10.041, 3.272, -16.291], [-2.52, 4.699, -15.69], [-5.518, 4.7, -15.691], [-2.515, 1.86, -15.659], [-11.544, 4.698, -15.648], [-8.537, 4.698, -15.649], [-5.523, 1.859, -15.659], [-8.531, 1.864, -15.601], [-11.551, 1.864, -15.601], [-1.02, 4.695, -14.741], [-7.017, 4.695, -14.742], [-10.041, 4.696, -14.686], [-4.019, 1.856, -14.709], [-4.019, 4.702, -14.71], [-1.027, 1.861, -14.671], [-7.01, 1.861, -14.671], [-10.04, 1.863, -14.634], [-2.507, 0.423, -14.052], [-2.528, 3.296, -14.068], [-5.53, 0.423, -14.052], [-5.51, 3.297, -14.069], [-8.505, 0.418, -13.986], [-11.576, 0.418, -13.987], [-8.484, 3.31, -13.975], [-11.597, 3.309, -13.976], [-4.02, 1.866, -12.485], [-1.112, 1.91, -12.401], [-7.01, 4.709, -12.387], [-10.041, 4.668, -12.402], [-1.026, 4.708, -12.387], [-10.04, 1.916, -12.377], [-6.925, 1.91, -12.402], [-4.017, 4.624, -12.329], [-1.997, 1.521, -10.069], [-10.035, 1.344, -9.994], [-6.028, 1.525, -10.072], [-4.013, 5.615, -10.098], [-0.077, 5.628, -9.98], [-7.946, 5.63, -9.979], [-10.036, 2.811, -8.046], [-2.012, 2.855, -8.024], [-6.016, 2.855, -8.024], [0.005, 4.208, -8.004], [-4.014, 4.277, -8.027], [-8.033, 4.208, -8.004], [-8.029, 0.0, -6.022], [-10.037, 1.422, -6.022], [-4.015, 0.0, -6.022], [-6.022, 1.422, -6.022], [0.0, 0.0, -6.022], [-2.007, 1.422, -6.022], [-10.037, 2.833, -4.015], [-6.022, 2.833, -4.015], [-2.007, 2.833, -4.015], [-8.029, 4.245, -4.015], [-4.015, 4.245, -4.015], [0.0, 4.245, -4.015], [-8.029, 0.0, -2.007], [-10.037, 1.422, -2.007], [-4.015, 0.0, -2.007], [-6.022, 1.422, -2.007], [0.0, 0.0, -2.007], [-2.007, 1.422, -2.007], [-10.037, 2.833, 0.0], [-6.022, 2.833, 0.0], [-2.007, 2.833, 0.0], [-8.029, 4.245, 0.0], [-4.015, 4.245, 0.0], [0.0, 4.245, 0.0], [-8.029, 0.0, 2.007], [-10.037, 1.422, 2.007], [-4.015, 0.0, 2.007], [-6.022, 1.422, 2.007], [0.0, 0.0, 2.007], [-2.007, 1.422, 2.007], [-10.037, 2.833, 4.015], [-6.022, 2.833, 4.015], [-2.007, 2.833, 4.015], [-8.029, 4.245, 4.015], [-4.015, 4.245, 4.015], [0.0, 4.245, 4.015], [-8.029, 0.0, 6.022], [-10.037, 1.422, 6.022], [-4.015, 0.0, 6.022], [-6.022, 1.422, 6.022], [0.0, 0.0, 6.022], [-2.007, 1.422, 6.022], [-4.016, 4.2, 7.984], [-0.001, 4.2, 7.985], [-8.03, 4.314, 8.088], [-6.046, 2.865, 8.021], [-10.015, 2.866, 8.021], [-2.009, 2.822, 8.026], [-4.083, 5.656, 9.915], [-11.979, 5.658, 9.915], [-2.009, 1.356, 9.96], [-8.03, 5.778, 10.126], [-5.979, 1.53, 10.059], [-10.082, 1.53, 10.058], [-4.947, 4.753, 12.328], [-11.114, 4.755, 12.328], [-2.009, 1.946, 12.336], [-5.131, 1.959, 12.361], [-10.929, 1.959, 12.361], [-2.008, 4.698, 12.36], [-8.031, 4.735, 12.432], [-0.474, 3.347, 13.938], [-3.542, 3.347, 13.938], [-0.484, 0.462, 13.946], [-3.533, 0.461, 13.945], [-9.513, 3.362, 13.998], [-6.547, 3.362, 13.997], [-9.537, 0.444, 13.981], [-6.524, 0.444, 13.981], [-8.03, 1.899, 14.557], [-5.042, 1.907, 14.605], [-11.018, 1.908, 14.605], [-2.008, 1.903, 14.594], [-2.008, 4.738, 14.649], [-11.026, 4.738, 14.684], [-5.035, 4.738, 14.683], [-8.03, 4.746, 14.71], [-6.542, 1.905, 15.567], [-9.519, 1.904, 15.567], [-3.523, 1.906, 15.551], [-0.494, 1.906, 15.551], [-0.5, 4.741, 15.601], [-3.517, 4.741, 15.601], [-6.526, 4.742, 15.631], [-9.535, 4.743, 15.632], [-2.009, 3.314, 16.244], [-2.008, 0.5, 16.249], [-11.04, 3.311, 16.266], [-5.021, 3.311, 16.266], [-8.03, 3.304, 16.275], [-11.041, 0.502, 16.267], [-5.021, 0.502, 16.267], [-8.03, 0.509, 16.279], [-3.511, 1.908, 17.844], [-3.515, 4.743, 17.852], [-6.523, 1.909, 17.852], [-6.525, 4.742, 17.871], [-9.536, 1.909, 17.852], [-9.534, 4.742, 17.871], [-0.507, 1.909, 17.843], [-0.503, 4.743, 17.851], [-5.017, 0.491, 18.511], [-5.017, 3.328, 18.511], [-8.03, 0.492, 18.518], [-8.03, 3.327, 18.518], [-11.043, 0.491, 18.51], [-11.044, 3.328, 18.51], [-2.009, 0.49, 18.506], [-2.009, 3.329, 18.505], [-3.511, 0.494, 19.504], [-3.511, 3.326, 19.504], [-6.522, 0.494, 19.512], [-6.522, 3.325, 19.512], [-9.537, 0.494, 19.512], [-9.538, 3.325, 19.511], [-0.507, 0.494, 19.503], [-0.506, 3.326, 19.502], [-5.014, 4.743, 20.136], [-5.014, 1.911, 20.135], [-8.028, 4.743, 20.135], [-8.028, 1.91, 20.136], [-11.047, 4.743, 20.133], [-11.047, 1.91, 20.132], [-2.009, 4.743, 20.133], [-2.01, 1.911, 20.132], [-3.513, 0.495, 21.768], [-3.514, 3.327, 21.771], [-6.518, 0.494, 21.767], [-6.516, 3.327, 21.769], [-9.536, 0.494, 21.765], [-9.536, 3.328, 21.765], [-0.508, 0.495, 21.764], [-0.51, 3.327, 21.765], [-5.014, 4.745, 22.398], [-5.014, 1.911, 22.398], [-8.027, 4.743, 22.388], [-8.028, 1.912, 22.388], [-11.045, 4.744, 22.386], [-11.044, 1.912, 22.387], [-2.012, 4.744, 22.398], [-2.012, 1.912, 22.398], [-3.513, 4.747, 23.4], [-3.513, 1.909, 23.399], [-6.52, 4.746, 23.389], [-6.52, 1.91, 23.39], [-9.536, 4.744, 23.383], [-9.536, 1.911, 23.384], [-0.507, 4.746, 23.387], [-0.507, 1.91, 23.388], [-5.015, 3.328, 24.058], [-5.015, 0.495, 24.05], [-8.024, 3.328, 24.041], [-8.027, 0.495, 24.031], [-11.048, 3.328, 24.04], [-11.045, 0.494, 24.03], [-2.011, 3.328, 24.057], [-2.011, 0.494, 24.049]]}}, {"contact_face": "(010)", "contact_strains_percent": [3.7, -2.3], "area_angstrom2": 68.3, "formula": "Al22As40B64Cr64Ga20", "electron_barrier_eV": 0.49, "hole_barrier_eV": 1.25, "interface_energy_J_per_m2": 2.02, "rough_electron_barriers_at_the_semiconductors_upper_and_lower_faces_from_the_field_in_its_middle_eV": [0.55, 0.43], "k_mesh": [6, 2, 1], "largest_force_eV_per_angstrom": 0.1, "relaxation_settled": true, "thickest_mixed_layer_angstrom": 0.0, "contact_atoms": 128, "contact_atoms_over_3.6_angstrom_from_the_semiconductors": 80, "structure_from_the_learned_potential": {"lattice_angstrom": [[0.0, 5.667, 0.0], [-12.044, 0.0, 0.0], [1.065, 1.397, 41.918]], "species": ["Cr", "Cr", "Cr", "Cr", "Cr", "Cr", "Cr", "Cr", "B", "B", "B", "B", "B", "B", "B", "B", "B", "B", "B", "B", "B", "B", "B", "B", "Cr", "Cr", "Cr", "Cr", "Cr", "Cr", "Cr", "Cr", "Al", "Al", "As", "As", "As", "Al", "Al", "As", "As", "As", "As", "Ga", "Ga", "Ga", "Al", "Al", "Al", "As", "As", "As", "Ga", "As", "Ga", "As", "Ga", "As", "Al", "Al", "Al", "As", "As", "As", "Ga", "As", "Ga", "As", "Ga", "As", "Al", "Al", "Al", "As", "As", "As", "Ga", "As", "Ga", "As", "Ga", "As", "Al", "Al", "Al", "As", "As", "As", "Ga", "As", "Ga", "As", "Ga", "As", "As", "As", "As", "Al", "Al", "Al", "Ga", "Ga", "Ga", "As", "As", "As", "Ga", "Ga", "Al", "As", "As", "As", "Al", "Al", "Cr", "Cr", "Cr", "Cr", "Cr", "Cr", "Cr", "Cr", "B", "B", "B", "B", "B", "B", "B", "B", "B", "B", "B", "B", "B", "B", "B", "B", "Cr", "Cr", "Cr", "Cr", "Cr", "Cr", "Cr", "Cr", "Cr", "Cr", "Cr", "Cr", "Cr", "Cr", "Cr", "Cr", "B", "B", "B", "B", "B", "B", "B", "B", "B", "B", "B", "B", "B", "B", "B", "B", "Cr", "Cr", "Cr", "Cr", "Cr", "Cr", "Cr", "Cr", "Cr", "Cr", "Cr", "Cr", "Cr", "Cr", "Cr", "Cr", "B", "B", "B", "B", "B", "B", "B", "B", "B", "B", "B", "B", "B", "B", "B", "B", "Cr", "Cr", "Cr", "Cr", "Cr", "Cr", "Cr", "Cr"], "cartesian_positions_angstrom": [[-2.011, 4.71, -16.275], [-11.035, 4.706, -16.258], [-5.033, 4.706, -16.258], [-8.034, 4.703, -16.244], [-2.011, 1.874, -16.239], [-5.027, 1.873, -16.229], [-11.041, 1.873, -16.229], [-8.034, 1.872, -16.219], [-3.52, 3.281, -15.657], [-0.506, 3.281, -15.656], [-0.505, 0.465, -15.655], [-3.521, 0.465, -15.656], [-6.529, 3.279, -15.628], [-9.541, 3.279, -15.627], [-6.531, 0.46, -15.628], [-9.54, 0.46, -15.627], [-0.506, 4.708, -14.728], [-3.52, 4.708, -14.729], [-9.544, 4.702, -14.679], [-6.527, 4.702, -14.681], [-3.508, 1.873, -14.644], [-0.518, 1.873, -14.642], [-6.52, 1.869, -14.619], [-9.551, 1.869, -14.618], [-2.014, 3.334, -14.001], [-2.015, 0.412, -13.992], [-5.009, 0.423, -13.981], [-11.064, 0.424, -13.98], [-8.035, 0.425, -13.974], [-8.034, 3.313, -13.954], [-4.996, 3.318, -13.964], [-11.074, 3.317, -13.964], [-3.441, 1.89, -12.414], [-0.58, 1.89, -12.411], [-3.562, 4.719, -12.4], [-0.455, 4.716, -12.397], [-6.593, 4.693, -12.357], [-9.589, 1.912, -12.344], [-6.47, 1.912, -12.346], [-9.472, 4.69, -12.356], [-2.003, 1.62, -10.163], [-10.016, 1.404, -9.987], [-6.032, 1.41, -9.989], [-0.041, 5.67, -10.016], [-3.968, 5.671, -10.019], [-8.021, 5.578, -9.993], [-2.006, 2.844, -8.008], [-6.014, 2.838, -8.008], [-10.043, 2.836, -8.009], [-0.013, 4.239, -8.047], [-3.999, 4.24, -8.049], [-8.029, 4.188, -8.015], [-8.029, 0.0, -6.022], [-10.037, 1.422, -6.022], [-4.015, 0.0, -6.022], [-6.022, 1.422, -6.022], [0.0, 0.0, -6.022], [-2.007, 1.422, -6.022], [-10.037, 2.833, -4.015], [-6.022, 2.833, -4.015], [-2.007, 2.833, -4.015], [-8.029, 4.245, -4.015], [-4.015, 4.245, -4.015], [0.0, 4.245, -4.015], [-8.029, 0.0, -2.007], [-10.037, 1.422, -2.007], [-4.015, 0.0, -2.007], [-6.022, 1.422, -2.007], [0.0, 0.0, -2.007], [-2.007, 1.422, -2.007], [-10.037, 2.833, 0.0], [-6.022, 2.833, 0.0], [-2.007, 2.833, 0.0], [-8.029, 4.245, 0.0], [-4.015, 4.245, 0.0], [0.0, 4.245, 0.0], [-8.029, 0.0, 2.007], [-10.037, 1.422, 2.007], [-4.015, 0.0, 2.007], [-6.022, 1.422, 2.007], [0.0, 0.0, 2.007], [-2.007, 1.422, 2.007], [-10.037, 2.833, 4.015], [-6.022, 2.833, 4.015], [-2.007, 2.833, 4.015], [-8.029, 4.245, 4.015], [-4.015, 4.245, 4.015], [0.0, 4.245, 4.015], [-8.029, 0.0, 6.022], [-10.037, 1.422, 6.022], [-4.015, 0.0, 6.022], [-6.022, 1.422, 6.022], [0.0, 0.0, 6.022], [-2.007, 1.422, 6.022], [-8.033, 4.195, 8.025], [-4.014, 4.277, 8.034], [-0.009, 4.204, 8.033], [-6.012, 2.862, 7.994], [-2.023, 2.857, 8.0], [-10.044, 2.8, 8.053], [-7.899, 5.625, 9.97], [-0.147, 5.639, 9.982], [-4.018, 5.647, 10.064], [-6.013, 1.528, 10.045], [-10.04, 1.275, 10.0], [-2.036, 1.56, 10.082], [-3.962, 4.61, 12.271], [-9.972, 1.89, 12.342], [-6.831, 1.891, 12.382], [-6.962, 4.697, 12.383], [-0.963, 4.698, 12.39], [-9.979, 4.663, 12.423], [-1.074, 1.889, 12.396], [-3.935, 1.825, 12.463], [-11.526, 3.296, 13.981], [-8.439, 3.295, 13.978], [-11.52, 0.412, 14.005], [-8.446, 0.413, 14.0], [-5.452, 3.289, 14.04], [-5.464, 0.419, 14.047], [-2.451, 0.418, 14.055], [-2.463, 3.292, 14.048], [-9.984, 1.851, 14.637], [-6.952, 1.854, 14.661], [-0.968, 1.855, 14.668], [-3.961, 4.692, 14.664], [-3.96, 1.854, 14.684], [-9.982, 4.683, 14.675], [-6.961, 4.687, 14.737], [-0.958, 4.688, 14.746], [-9.982, 0.44, 15.633], [-9.982, 3.263, 15.634], [-6.967, 0.446, 15.674], [-6.967, 3.263, 15.673], [-3.961, 3.276, 15.673], [-3.961, 0.436, 15.674], [-0.953, 3.263, 15.681], [-0.952, 0.446, 15.681], [-8.482, 1.855, 16.246], [-11.48, 1.856, 16.249], [-8.488, 4.686, 16.268], [-5.461, 1.856, 16.283], [-11.473, 4.686, 16.272], [-2.461, 1.856, 16.286], [-5.457, 4.688, 16.303], [-2.466, 4.688, 16.307], [-6.971, 0.438, 17.925], [-3.96, 0.438, 17.932], [-0.946, 0.439, 17.928], [-9.979, 0.438, 17.911], [-6.971, 3.271, 17.926], [-3.96, 3.272, 17.933], [-0.946, 3.271, 17.928], [-9.979, 3.271, 17.912], [-5.47, 4.687, 18.529], [-2.453, 4.687, 18.53], [-11.485, 4.687, 18.513], [-8.478, 4.687, 18.513], [-5.469, 1.854, 18.524], [-2.454, 1.854, 18.525], [-11.484, 1.854, 18.509], [-8.478, 1.854, 18.508], [-5.47, 0.438, 19.558], [-2.454, 0.438, 19.558], [-11.484, 0.438, 19.546], [-8.479, 0.438, 19.546], [-5.47, 3.27, 19.558], [-2.454, 3.27, 19.558], [-11.484, 3.27, 19.546], [-8.479, 3.27, 19.546], [-3.962, 4.687, 20.156], [-0.943, 4.687, 20.151], [-9.98, 4.687, 20.146], [-6.977, 4.687, 20.153], [-3.962, 1.854, 20.155], [-0.943, 1.854, 20.15], [-9.98, 1.854, 20.146], [-6.977, 1.854, 20.153], [-5.468, 0.437, 21.801], [-2.454, 0.437, 21.798], [-11.482, 0.437, 21.794], [-8.474, 0.437, 21.797], [-5.468, 3.27, 21.801], [-2.454, 3.27, 21.798], [-11.482, 3.27, 21.794], [-8.474, 3.27, 21.797], [-3.964, 4.685, 22.395], [-0.948, 4.685, 22.39], [-9.979, 4.685, 22.392], [-6.973, 4.685, 22.399], [-3.964, 1.854, 22.395], [-0.948, 1.854, 22.39], [-9.979, 1.854, 22.392], [-6.973, 1.854, 22.399], [-3.964, 0.436, 23.426], [-0.948, 0.437, 23.418], [-9.979, 0.436, 23.424], [-6.973, 0.436, 23.43], [-3.964, 3.27, 23.432], [-0.948, 3.27, 23.426], [-9.979, 3.27, 23.43], [-6.973, 3.269, 23.436], [-2.455, 4.686, 24.018], [-11.484, 4.686, 24.017], [-8.475, 4.686, 24.029], [-5.469, 4.686, 24.03], [-2.456, 1.854, 24.017], [-11.484, 1.854, 24.017], [-8.475, 1.853, 24.03], [-5.468, 1.853, 24.03]]}, "structure_relaxed_in_r2scan": {"lattice_angstrom": [[0.0, 5.667, 0.0], [-12.044, 0.0, 0.0], [1.062, 1.406, 41.951]], "species": ["Cr", "Cr", "Cr", "Cr", "Cr", "Cr", "Cr", "Cr", "B", "B", "B", "B", "B", "B", "B", "B", "B", "B", "B", "B", "B", "B", "B", "B", "Cr", "Cr", "Cr", "Cr", "Cr", "Cr", "Cr", "Cr", "Al", "Al", "As", "As", "As", "Al", "Al", "As", "As", "As", "As", "Ga", "Ga", "Ga", "Al", "Al", "Al", "As", "As", "As", "Ga", "As", "Ga", "As", "Ga", "As", "Al", "Al", "Al", "As", "As", "As", "Ga", "As", "Ga", "As", "Ga", "As", "Al", "Al", "Al", "As", "As", "As", "Ga", "As", "Ga", "As", "Ga", "As", "Al", "Al", "Al", "As", "As", "As", "Ga", "As", "Ga", "As", "Ga", "As", "As", "As", "As", "Al", "Al", "Al", "Ga", "Ga", "Ga", "As", "As", "As", "Ga", "Ga", "Al", "As", "As", "As", "Al", "Al", "Cr", "Cr", "Cr", "Cr", "Cr", "Cr", "Cr", "Cr", "B", "B", "B", "B", "B", "B", "B", "B", "B", "B", "B", "B", "B", "B", "B", "B", "Cr", "Cr", "Cr", "Cr", "Cr", "Cr", "Cr", "Cr", "Cr", "Cr", "Cr", "Cr", "Cr", "Cr", "Cr", "Cr", "B", "B", "B", "B", "B", "B", "B", "B", "B", "B", "B", "B", "B", "B", "B", "B", "Cr", "Cr", "Cr", "Cr", "Cr", "Cr", "Cr", "Cr", "Cr", "Cr", "Cr", "Cr", "Cr", "Cr", "Cr", "Cr", "B", "B", "B", "B", "B", "B", "B", "B", "B", "B", "B", "B", "B", "B", "B", "B", "Cr", "Cr", "Cr", "Cr", "Cr", "Cr", "Cr", "Cr"], "cartesian_positions_angstrom": [[-2.011, 4.7, -16.304], [-11.033, 4.699, -16.27], [-5.035, 4.7, -16.27], [-8.035, 4.697, -16.244], [-2.011, 1.855, -16.256], [-5.026, 1.86, -16.238], [-11.042, 1.86, -16.238], [-8.035, 1.867, -16.213], [-3.52, 3.27, -15.67], [-0.503, 3.27, -15.67], [-0.502, 0.453, -15.667], [-3.521, 0.453, -15.667], [-6.528, 3.273, -15.621], [-9.54, 3.273, -15.621], [-6.53, 0.456, -15.62], [-9.538, 0.456, -15.62], [-0.51, 4.695, -14.725], [-3.513, 4.695, -14.726], [-9.545, 4.698, -14.662], [-6.523, 4.698, -14.661], [-3.509, 1.86, -14.654], [-0.514, 1.861, -14.654], [-6.52, 1.866, -14.606], [-9.548, 1.866, -14.606], [-2.012, 3.31, -14.049], [-2.012, 0.398, -14.007], [-5.012, 0.421, -13.979], [-11.055, 0.421, -13.978], [-8.034, 0.429, -13.96], [-8.034, 3.308, -13.944], [-4.994, 3.303, -13.991], [-11.073, 3.303, -13.988], [-3.427, 1.903, -12.423], [-0.598, 1.904, -12.421], [-3.548, 4.707, -12.417], [-0.472, 4.709, -12.416], [-6.57, 4.692, -12.343], [-9.589, 1.932, -12.347], [-6.478, 1.932, -12.347], [-9.494, 4.692, -12.341], [-2.008, 1.583, -10.172], [-10.005, 1.417, -9.976], [-6.057, 1.415, -9.977], [-0.001, 5.648, -10.043], [-4.015, 5.648, -10.043], [-8.033, 5.567, -10.026], [-2.007, 2.844, -8.038], [-6.029, 2.841, -8.019], [-10.032, 2.842, -8.018], [-0.007, 4.246, -8.032], [-4.009, 4.245, -8.032], [-8.03, 4.212, -7.994], [-8.029, 0.0, -6.022], [-10.037, 1.422, -6.022], [-4.015, 0.0, -6.022], [-6.022, 1.422, -6.022], [0.0, 0.0, -6.022], [-2.007, 1.422, -6.022], [-10.037, 2.833, -4.015], [-6.022, 2.833, -4.015], [-2.007, 2.833, -4.015], [-8.029, 4.245, -4.015], [-4.015, 4.245, -4.015], [0.0, 4.245, -4.015], [-8.029, 0.0, -2.007], [-10.037, 1.422, -2.007], [-4.015, 0.0, -2.007], [-6.022, 1.422, -2.007], [0.0, 0.0, -2.007], [-2.007, 1.422, -2.007], [-10.037, 2.833, 0.0], [-6.022, 2.833, 0.0], [-2.007, 2.833, 0.0], [-8.029, 4.245, 0.0], [-4.015, 4.245, 0.0], [0.0, 4.245, 0.0], [-8.029, 0.0, 2.007], [-10.037, 1.422, 2.007], [-4.015, 0.0, 2.007], [-6.022, 1.422, 2.007], [0.0, 0.0, 2.007], [-2.007, 1.422, 2.007], [-10.037, 2.833, 4.015], [-6.022, 2.833, 4.015], [-2.007, 2.833, 4.015], [-8.029, 4.245, 4.015], [-4.015, 4.245, 4.015], [0.0, 4.245, 4.015], [-8.029, 0.0, 6.022], [-10.037, 1.422, 6.022], [-4.015, 0.0, 6.022], [-6.022, 1.422, 6.022], [0.0, 0.0, 6.022], [-2.007, 1.422, 6.022], [-8.036, 4.205, 7.999], [-4.015, 4.274, 8.02], [0.002, 4.213, 8.005], [-6.02, 2.854, 8.018], [-2.011, 2.856, 8.019], [-10.039, 2.816, 8.048], [-7.96, 5.619, 9.978], [-0.086, 5.631, 9.983], [-4.017, 5.602, 10.095], [-6.035, 1.496, 10.041], [-10.038, 1.332, 9.98], [-2.005, 1.525, 10.066], [-3.965, 4.606, 12.322], [-9.986, 1.914, 12.353], [-6.848, 1.908, 12.377], [-6.941, 4.697, 12.373], [-0.983, 4.702, 12.378], [-9.974, 4.664, 12.373], [-1.074, 1.906, 12.385], [-3.946, 1.846, 12.47], [-11.519, 3.295, 13.973], [-8.448, 3.293, 13.971], [-11.501, 0.412, 13.98], [-8.463, 0.413, 13.98], [-5.449, 3.277, 14.06], [-5.466, 0.416, 14.04], [-2.45, 0.415, 14.044], [-2.466, 3.282, 14.063], [-9.983, 1.853, 14.63], [-6.96, 1.851, 14.634], [-0.958, 1.851, 14.638], [-3.96, 4.687, 14.672], [-3.958, 1.848, 14.681], [-9.982, 4.684, 14.655], [-6.968, 4.682, 14.696], [-0.95, 4.683, 14.703], [-9.982, 0.441, 15.623], [-9.982, 3.263, 15.621], [-6.973, 0.444, 15.651], [-6.97, 3.258, 15.655], [-3.96, 3.27, 15.672], [-3.96, 0.431, 15.668], [-0.948, 3.258, 15.658], [-0.946, 0.444, 15.655], [-8.478, 1.853, 16.236], [-11.486, 1.853, 16.238], [-8.485, 4.684, 16.265], [-5.465, 1.848, 16.281], [-11.478, 4.685, 16.266], [-2.454, 1.849, 16.283], [-5.476, 4.686, 16.295], [-2.446, 4.687, 16.298], [-6.973, 0.434, 17.906], [-3.961, 0.434, 17.918], [-0.947, 0.434, 17.908], [-9.98, 0.435, 17.895], [-6.972, 3.27, 17.908], [-3.961, 3.271, 17.919], [-0.948, 3.271, 17.908], [-9.98, 3.271, 17.895], [-5.473, 4.686, 18.541], [-2.45, 4.685, 18.541], [-11.482, 4.686, 18.526], [-8.479, 4.686, 18.528], [-5.472, 1.852, 18.533], [-2.45, 1.852, 18.532], [-11.482, 1.853, 18.515], [-8.479, 1.853, 18.516], [-5.47, 0.437, 19.565], [-2.452, 0.438, 19.563], [-11.482, 0.438, 19.55], [-8.478, 0.438, 19.552], [-5.47, 3.267, 19.565], [-2.452, 3.267, 19.564], [-11.482, 3.268, 19.551], [-8.479, 3.268, 19.554], [-3.963, 4.687, 20.152], [-0.943, 4.686, 20.147], [-9.98, 4.686, 20.148], [-6.977, 4.686, 20.154], [-3.962, 1.852, 20.153], [-0.942, 1.852, 20.145], [-9.98, 1.852, 20.144], [-6.978, 1.852, 20.151], [-5.471, 0.435, 21.815], [-2.458, 0.435, 21.807], [-11.482, 0.435, 21.802], [-8.472, 0.435, 21.81], [-5.472, 3.27, 21.818], [-2.457, 3.27, 21.81], [-11.482, 3.27, 21.805], [-8.472, 3.27, 21.813], [-3.966, 4.684, 22.404], [-0.947, 4.683, 22.393], [-9.976, 4.684, 22.4], [-6.973, 4.685, 22.411], [-3.965, 1.855, 22.403], [-0.948, 1.855, 22.391], [-9.977, 1.854, 22.399], [-6.972, 1.855, 22.411], [-3.964, 0.436, 23.43], [-0.947, 0.436, 23.412], [-9.977, 0.436, 23.426], [-6.973, 0.436, 23.44], [-3.966, 3.27, 23.441], [-0.947, 3.269, 23.43], [-9.976, 3.27, 23.437], [-6.972, 3.27, 23.45], [-2.455, 4.687, 24.035], [-11.485, 4.687, 24.036], [-8.476, 4.687, 24.059], [-5.469, 4.687, 24.059], [-2.457, 1.851, 24.036], [-11.485, 1.851, 24.035], [-8.474, 1.854, 24.057], [-5.469, 1.853, 24.058]]}}, {"contact_face": "(110)", "contact_strains_percent": [-2.3, -3.5], "area_angstrom2": 45.5, "formula": "Al13As26B32Cr37Ga12", "electron_barrier_eV": 1.17, "hole_barrier_eV": 0.57, "interface_energy_J_per_m2": 2.1, "k_mesh": [4, 4, 1], "largest_force_eV_per_angstrom": 0.028, "relaxation_settled": true, "thickest_mixed_layer_angstrom": 0.0, "contact_atoms": 69, "contact_atoms_over_3.6_angstrom_from_the_semiconductors": 40, "structure_from_the_learned_potential": {"lattice_angstrom": [[4.015, 5.667, 0.0], [-4.015, 5.667, 0.0], [1.955, -1.5, 38.076]], "species": ["Cr", "Cr", "Cr", "Cr", "Cr", "Cr", "Cr", "Cr", "B", "B", "B", "B", "B", "B", "B", "B", "Cr", "Cr", "Cr", "Cr", "Cr", "Cr", "Al", "Al", "As", "As", "As", "As", "Ga", "Ga", "Al", "Al", "As", "As", "Ga", "As", "Ga", "As", "Al", "Al", "As", "As", "Ga", "As", "Ga", "As", "Al", "Al", "As", "As", "Ga", "As", "Ga", "As", "Al", "Al", "As", "As", "Ga", "As", "Ga", "As", "As", "As", "Al", "Al", "Ga", "Ga", "As", "As", "As", "As", "Al", "Cr", "Cr", "Cr", "Cr", "Cr", "Cr", "Cr", "B", "B", "B", "B", "B", "B", "B", "B", "Cr", "Cr", "Cr", "Cr", "Cr", "Cr", "Cr", "Cr", "B", "B", "B", "B", "B", "B", "B", "B", "Cr", "Cr", "Cr", "Cr", "Cr", "Cr", "Cr", "Cr", "B", "B", "B", "B", "B", "B", "B", "B"], "cartesian_positions_angstrom": [[-1.001, 5.907, -16.734], [-1.001, 8.741, -16.735], [3.013, 5.907, -16.734], [-1.001, 3.074, -16.734], [-3.057, 7.326, -15.956], [0.958, 7.326, -15.956], [0.96, 4.49, -15.929], [0.96, 10.157, -15.929], [-1.056, 4.488, -15.135], [-1.056, 10.155, -15.136], [-1.051, 7.326, -15.122], [2.964, 7.326, -15.122], [-2.003, 5.935, -14.754], [2.011, 5.935, -14.754], [-2.005, 8.716, -14.748], [2.01, 8.716, -14.747], [-0.011, 11.582, -13.998], [-0.011, 5.915, -13.998], [-0.011, 3.061, -13.981], [-0.011, 8.727, -13.981], [-2.124, 4.497, -13.304], [1.89, 4.496, -13.304], [-2.037, 7.33, -12.748], [1.978, 7.33, -12.748], [-0.135, 4.482, -11.951], [-0.135, 10.148, -11.951], [-2.002, 7.12, -10.141], [2.013, 7.12, -10.141], [0.006, 11.418, -9.818], [0.006, 5.751, -9.818], [2.009, 8.482, -8.08], [-2.006, 8.482, -8.08], [0.002, 4.204, -7.97], [0.002, 9.87, -7.97], [4.015, 5.667, -6.022], [-2.007, 7.089, -6.022], [0.0, 5.667, -6.022], [2.007, 7.089, -6.022], [2.007, 2.833, -4.015], [2.007, 8.5, -4.015], [0.0, 9.911, -4.015], [0.0, 4.245, -4.015], [4.015, 5.667, -2.007], [-2.007, 7.089, -2.007], [0.0, 5.667, -2.007], [2.007, 7.089, -2.007], [-2.007, 8.5, 0.0], [2.007, 8.5, 0.0], [0.0, 9.911, 0.0], [0.0, 4.245, 0.0], [4.015, 5.667, 2.007], [-2.007, 7.089, 2.007], [0.0, 5.667, 2.007], [2.007, 7.089, 2.007], [-2.007, 8.5, 4.015], [2.007, 8.5, 4.015], [0.0, 9.911, 4.015], [0.0, 4.245, 4.015], [4.015, 5.667, 6.022], [-2.007, 7.089, 6.022], [0.0, 5.667, 6.022], [2.007, 7.089, 6.022], [-0.004, 4.202, 7.957], [-0.001, 9.86, 7.955], [-2.013, 8.492, 8.054], [2.009, 8.46, 8.141], [0.029, 5.775, 9.782], [-0.045, 11.425, 9.781], [-2.019, 7.092, 10.074], [2.012, 7.146, 10.293], [0.073, 10.067, 11.841], [0.071, 4.4, 11.841], [-2.011, 7.26, 12.627], [2.127, 7.234, 13.043], [-1.951, 4.439, 13.173], [2.059, 4.378, 13.173], [-0.049, 8.666, 13.856], [-0.057, 2.955, 13.854], [-0.059, 11.52, 13.875], [-0.054, 5.812, 13.88], [1.942, 8.654, 14.612], [1.938, 5.826, 14.618], [-2.067, 8.624, 14.63], [-2.069, 5.858, 14.632], [1.009, 7.242, 14.954], [1.002, 10.079, 15.011], [1.002, 4.397, 15.011], [-3.01, 7.242, 15.017], [-1.014, 4.404, 15.8], [-1.014, 10.074, 15.8], [2.996, 7.244, 15.814], [-1.007, 7.242, 15.829], [0.945, 2.99, 16.608], [0.949, 5.829, 16.596], [0.948, 8.652, 16.594], [-3.068, 5.824, 16.608], [-1.08, 2.99, 17.407], [-1.078, 5.818, 17.41], [-1.079, 8.662, 17.411], [2.937, 5.824, 17.406], [1.992, 7.24, 17.769], [-2.021, 4.404, 17.766], [-2.02, 7.24, 17.775], [1.994, 4.411, 17.767], [-0.034, 7.241, 18.582], [-0.032, 10.073, 18.582], [-0.035, 1.574, 18.584], [-0.032, 4.405, 18.582], [-2.083, 8.659, 19.362], [1.937, 5.823, 19.362], [1.933, 8.657, 19.362], [-2.078, 5.822, 19.361], [-0.094, 2.99, 20.178], [-0.09, 5.824, 20.172], [-0.094, 8.657, 20.177], [3.924, 5.823, 20.173], [2.98, 7.244, 20.536], [-1.034, 4.403, 20.536], [-1.034, 7.244, 20.534], [-1.034, 10.07, 20.536]]}, "structure_relaxed_in_r2scan": {"lattice_angstrom": [[4.015, 5.667, 0.0], [-4.015, 5.667, 0.0], [1.961, -1.505, 38.139]], "species": ["Cr", "Cr", "Cr", "Cr", "Cr", "Cr", "Cr", "Cr", "B", "B", "B", "B", "B", "B", "B", "B", "Cr", "Cr", "Cr", "Cr", "Cr", "Cr", "Al", "Al", "As", "As", "As", "As", "Ga", "Ga", "Al", "Al", "As", "As", "Ga", "As", "Ga", "As", "Al", "Al", "As", "As", "Ga", "As", "Ga", "As", "Al", "Al", "As", "As", "Ga", "As", "Ga", "As", "Al", "Al", "As", "As", "Ga", "As", "Ga", "As", "As", "As", "Al", "Al", "Ga", "Ga", "As", "As", "As", "As", "Al", "Cr", "Cr", "Cr", "Cr", "Cr", "Cr", "Cr", "B", "B", "B", "B", "B", "B", "B", "B", "Cr", "Cr", "Cr", "Cr", "Cr", "Cr", "Cr", "Cr", "B", "B", "B", "B", "B", "B", "B", "B", "Cr", "Cr", "Cr", "Cr", "Cr", "Cr", "Cr", "Cr", "B", "B", "B", "B", "B", "B", "B", "B"], "cartesian_positions_angstrom": [[-0.994, 5.919, -16.737], [-0.994, 8.75, -16.737], [3.021, 5.917, -16.739], [-0.995, 3.081, -16.74], [-3.053, 7.335, -15.982], [0.96, 7.336, -15.98], [0.972, 4.502, -15.989], [0.972, 10.167, -15.988], [-1.045, 4.498, -15.157], [-1.047, 10.164, -15.157], [-1.05, 7.336, -15.118], [2.969, 7.336, -15.119], [-2.003, 5.94, -14.767], [2.011, 5.939, -14.767], [-2.011, 8.73, -14.765], [2.007, 8.728, -14.766], [-0.006, 11.584, -13.993], [-0.006, 5.923, -13.995], [-0.013, 3.074, -13.969], [-0.009, 8.737, -13.973], [-2.095, 4.498, -13.313], [1.923, 4.498, -13.312], [-2.049, 7.338, -12.738], [1.968, 7.338, -12.736], [-0.095, 4.52, -11.96], [-0.093, 10.178, -11.957], [-2.009, 7.119, -10.132], [2.006, 7.119, -10.131], [0.001, 11.413, -9.809], [0.001, 5.748, -9.809], [2.003, 8.475, -8.07], [-2.012, 8.475, -8.07], [-0.004, 4.2, -7.965], [-0.004, 9.866, -7.965], [4.015, 5.667, -6.022], [-2.007, 7.089, -6.022], [0.0, 5.667, -6.022], [2.007, 7.089, -6.022], [2.007, 2.833, -4.015], [2.007, 8.5, -4.015], [0.0, 9.911, -4.015], [0.0, 4.245, -4.015], [4.015, 5.667, -2.007], [-2.007, 7.089, -2.007], [0.0, 5.667, -2.007], [2.007, 7.089, -2.007], [-2.007, 8.5, 0.0], [2.007, 8.5, 0.0], [0.0, 9.911, 0.0], [0.0, 4.245, 0.0], [4.015, 5.667, 2.007], [-2.007, 7.089, 2.007], [0.0, 5.667, 2.007], [2.007, 7.089, 2.007], [-2.007, 8.5, 4.015], [2.007, 8.5, 4.015], [0.0, 9.911, 4.015], [0.0, 4.245, 4.015], [4.015, 5.667, 6.022], [-2.007, 7.089, 6.022], [0.0, 5.667, 6.022], [2.007, 7.089, 6.022], [-0.008, 4.19, 7.949], [-0.001, 9.858, 7.948], [-2.01, 8.482, 8.049], [2.002, 8.446, 8.132], [0.019, 5.756, 9.772], [-0.06, 11.429, 9.769], [-2.025, 7.082, 10.069], [1.988, 7.144, 10.272], [0.043, 10.106, 11.851], [0.038, 4.402, 11.848], [-2.016, 7.265, 12.629], [2.139, 7.251, 13.04], [-1.976, 4.478, 13.182], [2.039, 4.342, 13.178], [-0.065, 8.689, 13.862], [-0.048, 2.962, 13.857], [-0.051, 11.529, 13.881], [-0.071, 5.798, 13.886], [1.953, 8.661, 14.602], [1.947, 5.83, 14.596], [-2.065, 8.631, 14.642], [-2.073, 5.865, 14.645], [1.01, 7.248, 14.936], [0.998, 10.083, 15.026], [0.997, 4.405, 15.024], [-3.009, 7.25, 15.01], [-1.014, 4.416, 15.829], [-1.016, 10.08, 15.827], [3.006, 7.245, 15.829], [-1.008, 7.247, 15.833], [0.947, 2.994, 16.61], [0.957, 5.844, 16.586], [0.956, 8.646, 16.59], [-3.064, 5.83, 16.61], [-1.068, 2.994, 17.431], [-1.068, 5.824, 17.434], [-1.068, 8.666, 17.432], [2.946, 5.83, 17.431], [2.003, 7.247, 17.787], [-2.013, 4.406, 17.79], [-2.01, 7.247, 17.797], [2.0, 4.415, 17.79], [-0.014, 7.243, 18.614], [-0.015, 10.084, 18.611], [-0.018, 1.575, 18.621], [-0.014, 4.411, 18.614], [-2.077, 8.667, 19.386], [1.939, 5.834, 19.382], [1.938, 8.657, 19.39], [-2.075, 5.823, 19.383], [-0.078, 2.995, 20.203], [-0.083, 5.827, 20.212], [-0.08, 8.664, 20.202], [3.934, 5.828, 20.211], [2.992, 7.247, 20.564], [-1.023, 4.408, 20.563], [-1.025, 7.248, 20.56], [-1.024, 10.077, 20.562]]}}, {"contact_face": "(130)", "contact_strains_percent": [3.8, -3.0], "area_angstrom2": 68.3, "formula": "Al21As42B56Cr56Ga21", "electron_barrier_eV": 0.4, "hole_barrier_eV": 1.34, "interface_energy_J_per_m2": 2.21, "rough_electron_barriers_at_the_semiconductors_upper_and_lower_faces_from_the_field_in_its_middle_eV": [0.49, 0.3], "k_mesh": [6, 2, 1], "largest_force_eV_per_angstrom": 0.062, "relaxation_settled": true, "thickest_mixed_layer_angstrom": 0.0, "contact_atoms": 112, "contact_atoms_over_3.6_angstrom_from_the_semiconductors": 78, "structure_from_the_learned_potential": {"lattice_angstrom": [[0.0, 5.667, 0.0], [-12.044, 0.0, 0.0], [0.483, -2.058, 41.778]], "species": ["B", "B", "B", "B", "Cr", "Cr", "Cr", "Cr", "Cr", "Cr", "Cr", "Cr", "B", "B", "B", "B", "B", "B", "B", "B", "Cr", "Cr", "Cr", "Cr", "Cr", "Cr", "Cr", "Cr", "B", "B", "B", "B", "As", "As", "As", "Ga", "Ga", "Ga", "Al", "Al", "As", "As", "Al", "As", "As", "As", "As", "Ga", "Ga", "Ga", "Al", "Al", "Al", "As", "As", "As", "Ga", "As", "Ga", "As", "Ga", "As", "Al", "Al", "Al", "As", "As", "As", "Ga", "As", "Ga", "As", "Ga", "As", "Al", "Al", "Al", "As", "As", "As", "Ga", "As", "Ga", "As", "Ga", "As", "Al", "Al", "Al", "As", "As", "As", "Ga", "As", "Ga", "As", "Ga", "As", "As", "As", "As", "Al", "Al", "Al", "Ga", "Ga", "As", "As", "As", "Ga", "Al", "As", "As", "Al", "Al", "As", "B", "B", "B", "B", "Cr", "Cr", "Cr", "Cr", "Cr", "Cr", "Cr", "Cr", "B", "B", "B", "B", "B", "B", "B", "B", "Cr", "Cr", "Cr", "Cr", "Cr", "Cr", "Cr", "Cr", "B", "B", "B", "B", "B", "B", "B", "B", "Cr", "Cr", "Cr", "Cr", "Cr", "Cr", "Cr", "Cr", "B", "B", "B", "B", "B", "B", "B", "B", "Cr", "Cr", "Cr", "Cr", "Cr", "Cr", "Cr", "Cr", "B", "B", "B", "B", "B", "B", "B", "B", "Cr", "Cr", "Cr", "Cr", "Cr", "Cr", "Cr", "Cr", "B", "B", "B", "B"], "cartesian_positions_angstrom": [[-10.538, 2.664, -18.407], [-1.485, 2.663, -18.406], [-7.521, 2.641, -18.4], [-4.505, 2.64, -18.398], [-10.539, 0.522, -18.127], [-1.479, 0.522, -18.125], [-4.516, 0.505, -18.12], [-7.509, 0.505, -18.122], [-9.024, 4.103, -17.924], [-3.0, 4.102, -17.921], [-6.014, 4.091, -17.882], [-12.033, 4.128, -17.88], [-9.042, 1.994, -17.68], [-2.982, 1.993, -17.677], [-6.013, 1.957, -17.625], [0.011, 2.004, -17.627], [-7.519, 4.687, -16.407], [-4.509, 4.687, -16.408], [-1.494, 4.713, -16.341], [-10.531, 4.714, -16.343], [-7.573, 2.568, -16.25], [-4.452, 2.568, -16.249], [-10.508, 2.616, -16.243], [-1.514, 2.616, -16.242], [-2.994, 0.503, -16.102], [-9.027, 0.504, -16.101], [-12.031, 0.546, -15.955], [-6.011, 0.482, -15.906], [-9.032, 4.085, -15.766], [-2.995, 4.084, -15.766], [-6.015, 4.052, -15.689], [0.009, 4.1, -15.677], [-6.014, 2.333, -14.36], [-10.176, 1.412, -14.167], [-1.845, 1.413, -14.165], [-4.246, 5.414, -14.181], [-7.78, 5.411, -14.181], [0.009, 5.38, -13.752], [-2.034, 2.756, -12.099], [-9.997, 2.754, -12.1], [-3.987, 4.261, -12.048], [-8.043, 4.259, -12.049], [-6.014, 2.917, -11.995], [0.008, 4.068, -11.84], [-6.017, 1.4, -10.085], [-2.009, 1.415, -10.053], [-10.023, 1.413, -10.053], [-3.994, 5.671, -10.026], [-8.039, 5.668, -10.027], [-12.039, 5.67, -9.954], [-6.02, 2.817, -8.038], [-2.014, 2.83, -8.023], [-10.027, 2.828, -8.024], [-8.02, 4.234, -8.044], [-4.021, 4.235, -8.044], [0.002, 4.225, -8.0], [-8.029, 0.0, -6.022], [-10.037, 1.422, -6.022], [-4.015, 0.0, -6.022], [-6.022, 1.422, -6.022], [0.0, 0.0, -6.022], [-2.007, 1.422, -6.022], [-10.037, 2.833, -4.015], [-6.022, 2.833, -4.015], [-2.007, 2.833, -4.015], [-8.029, 4.245, -4.015], [-4.015, 4.245, -4.015], [0.0, 4.245, -4.015], [-8.029, 0.0, -2.007], [-10.037, 1.422, -2.007], [-4.015, 0.0, -2.007], [-6.022, 1.422, -2.007], [0.0, 0.0, -2.007], [-2.007, 1.422, -2.007], [-10.037, 2.833, 0.0], [-6.022, 2.833, 0.0], [-2.007, 2.833, 0.0], [-8.029, 4.245, 0.0], [-4.015, 4.245, 0.0], [0.0, 4.245, 0.0], [-8.029, 0.0, 2.007], [-10.037, 1.422, 2.007], [-4.015, 0.0, 2.007], [-6.022, 1.422, 2.007], [0.0, 0.0, 2.007], [-2.007, 1.422, 2.007], [-10.037, 2.833, 4.015], [-6.022, 2.833, 4.015], [-2.007, 2.833, 4.015], [-8.029, 4.245, 4.015], [-4.015, 4.245, 4.015], [0.0, 4.245, 4.015], [-8.029, 0.0, 6.022], [-10.037, 1.422, 6.022], [-4.015, 0.0, 6.022], [-6.022, 1.422, 6.022], [0.0, 0.0, 6.022], [-2.007, 1.422, 6.022], [-8.005, 4.211, 8.002], [-0.032, 4.211, 8.002], [-4.018, 4.272, 8.112], [-10.04, 2.882, 7.956], [-5.98, 2.801, 8.055], [-2.056, 2.8, 8.055], [-8.078, 5.73, 9.889], [-12.004, 5.729, 9.89], [-10.04, 1.487, 9.941], [-6.056, 1.384, 10.105], [-1.981, 1.384, 10.106], [-4.019, 5.592, 10.241], [-10.042, 2.76, 12.006], [-8.274, 4.507, 12.051], [-11.808, 4.506, 12.052], [-6.486, 2.787, 12.061], [-1.555, 2.792, 12.062], [-4.023, 3.847, 12.216], [-10.045, 1.434, 13.698], [-7.015, 1.437, 13.736], [-1.031, 1.438, 13.738], [-4.022, 1.433, 13.857], [-10.042, 5.044, 13.92], [-7.03, 5.041, 14.079], [-1.011, 5.042, 14.08], [-4.021, 5.07, 14.225], [-8.497, 2.951, 14.186], [-11.587, 2.95, 14.186], [-2.594, 2.977, 14.279], [-5.448, 2.976, 14.279], [-5.528, 0.828, 14.338], [-2.518, 0.828, 14.34], [-8.531, 0.834, 14.346], [-11.558, 0.835, 14.346], [-10.044, 3.581, 15.581], [-7.018, 3.559, 15.656], [-1.027, 3.559, 15.656], [-4.022, 3.561, 15.75], [-10.043, 1.446, 15.872], [-7.02, 1.454, 15.918], [-1.022, 1.454, 15.918], [-4.021, 1.457, 15.993], [-11.568, 5.041, 16.103], [-8.52, 5.04, 16.104], [-2.52, 5.047, 16.177], [-5.526, 5.047, 16.177], [-8.541, 2.901, 16.368], [-11.547, 2.902, 16.368], [-2.513, 2.901, 16.446], [-5.531, 2.901, 16.446], [-7.042, 5.664, 17.596], [-10.045, 5.664, 17.555], [-1.004, 5.665, 17.594], [-4.023, 5.659, 17.634], [-7.05, 3.541, 17.839], [-10.043, 3.541, 17.798], [-0.992, 3.542, 17.839], [-4.022, 3.544, 17.882], [-5.537, 1.449, 18.105], [-8.545, 1.453, 18.07], [-11.544, 1.454, 18.069], [-2.51, 1.449, 18.105], [-5.537, 4.99, 18.361], [-8.547, 4.995, 18.318], [-11.541, 4.996, 18.315], [-2.508, 4.991, 18.361], [-7.042, 2.082, 19.521], [-10.045, 2.088, 19.503], [-1.005, 2.085, 19.518], [-4.024, 2.08, 19.535], [-7.048, 5.623, 19.773], [-10.045, 5.626, 19.752], [-0.994, 5.626, 19.77], [-4.023, 5.624, 19.789], [-5.536, 3.535, 20.034], [-8.545, 3.54, 20.016], [-11.545, 3.543, 20.013], [-2.512, 3.536, 20.033], [-5.534, 1.409, 20.28], [-8.546, 1.416, 20.262], [-11.544, 1.418, 20.259], [-2.511, 1.411, 20.28], [-7.037, 4.167, 21.457], [-10.047, 4.173, 21.448], [-1.006, 4.172, 21.453], [-4.025, 4.165, 21.462], [-7.04, 2.042, 21.704], [-10.048, 2.05, 21.695], [-1.0, 2.05, 21.701], [-4.025, 2.042, 21.71], [-5.532, 5.62, 21.962], [-8.545, 5.62, 21.94], [-11.547, 5.631, 21.95], [-2.512, 5.618, 21.946], [-5.532, 3.492, 22.211], [-8.542, 3.504, 22.196], [-11.548, 3.507, 22.196], [-2.515, 3.502, 22.203]]}, "structure_relaxed_in_r2scan": {"lattice_angstrom": [[0.0, 5.667, 0.0], [-12.044, 0.0, 0.0], [0.486, -2.055, 41.776]], "species": ["B", "B", "B", "B", "Cr", "Cr", "Cr", "Cr", "Cr", "Cr", "Cr", "Cr", "B", "B", "B", "B", "B", "B", "B", "B", "Cr", "Cr", "Cr", "Cr", "Cr", "Cr", "Cr", "Cr", "B", "B", "B", "B", "As", "As", "As", "Ga", "Ga", "Ga", "Al", "Al", "As", "As", "Al", "As", "As", "As", "As", "Ga", "Ga", "Ga", "Al", "Al", "Al", "As", "As", "As", "Ga", "As", "Ga", "As", "Ga", "As", "Al", "Al", "Al", "As", "As", "As", "Ga", "As", "Ga", "As", "Ga", "As", "Al", "Al", "Al", "As", "As", "As", "Ga", "As", "Ga", "As", "Ga", "As", "Al", "Al", "Al", "As", "As", "As", "Ga", "As", "Ga", "As", "Ga", "As", "As", "As", "As", "Al", "Al", "Al", "Ga", "Ga", "As", "As", "As", "Ga", "Al", "As", "As", "Al", "Al", "As", "B", "B", "B", "B", "Cr", "Cr", "Cr", "Cr", "Cr", "Cr", "Cr", "Cr", "B", "B", "B", "B", "B", "B", "B", "B", "Cr", "Cr", "Cr", "Cr", "Cr", "Cr", "Cr", "Cr", "B", "B", "B", "B", "B", "B", "B", "B", "Cr", "Cr", "Cr", "Cr", "Cr", "Cr", "Cr", "Cr", "B", "B", "B", "B", "B", "B", "B", "B", "Cr", "Cr", "Cr", "Cr", "Cr", "Cr", "Cr", "Cr", "B", "B", "B", "B", "B", "B", "B", "B", "Cr", "Cr", "Cr", "Cr", "Cr", "Cr", "Cr", "Cr", "B", "B", "B", "B"], "cartesian_positions_angstrom": [[-10.536, 2.681, -18.394], [-1.489, 2.681, -18.391], [-7.522, 2.67, -18.399], [-4.507, 2.669, -18.399], [-10.521, 0.526, -18.129], [-1.505, 0.526, -18.126], [-4.515, 0.524, -18.122], [-7.514, 0.524, -18.124], [-9.032, 4.134, -17.911], [-2.996, 4.133, -17.908], [-6.014, 4.135, -17.901], [-12.032, 4.162, -17.861], [-9.033, 2.012, -17.661], [-2.994, 2.011, -17.659], [-6.014, 1.996, -17.647], [0.01, 2.023, -17.621], [-7.518, 4.725, -16.406], [-4.508, 4.725, -16.404], [-1.497, 4.732, -16.319], [-10.528, 4.731, -16.32], [-7.52, 2.629, -16.268], [-4.508, 2.631, -16.267], [-10.516, 2.636, -16.247], [-1.509, 2.636, -16.246], [-2.983, 0.497, -16.099], [-9.043, 0.497, -16.1], [-12.032, 0.549, -15.97], [-6.015, 0.493, -15.915], [-9.025, 4.092, -15.759], [-3.001, 4.092, -15.757], [-6.014, 4.09, -15.707], [0.01, 4.101, -15.681], [-6.013, 2.303, -14.362], [-10.201, 1.412, -14.183], [-1.827, 1.413, -14.181], [-4.262, 5.408, -14.185], [-7.767, 5.406, -14.186], [0.006, 5.35, -13.765], [-2.041, 2.743, -12.118], [-9.994, 2.742, -12.119], [-3.99, 4.264, -12.037], [-8.044, 4.263, -12.038], [-6.017, 2.92, -11.992], [0.005, 4.058, -11.825], [-6.018, 1.396, -10.07], [-2.011, 1.41, -10.046], [-10.025, 1.409, -10.046], [-3.996, 5.665, -10.021], [-8.041, 5.664, -10.022], [-12.04, 5.668, -9.969], [-6.02, 2.816, -8.046], [-2.011, 2.828, -8.035], [-10.029, 2.828, -8.035], [-8.021, 4.237, -8.03], [-4.019, 4.236, -8.03], [0.002, 4.233, -7.996], [-8.029, 0.0, -6.022], [-10.037, 1.422, -6.022], [-4.015, 0.0, -6.022], [-6.022, 1.422, -6.022], [0.0, 0.0, -6.022], [-2.007, 1.422, -6.022], [-10.037, 2.833, -4.015], [-6.022, 2.833, -4.015], [-2.007, 2.833, -4.015], [-8.029, 4.245, -4.015], [-4.015, 4.245, -4.015], [0.0, 4.245, -4.015], [-8.029, 0.0, -2.007], [-10.037, 1.422, -2.007], [-4.015, 0.0, -2.007], [-6.022, 1.422, -2.007], [0.0, 0.0, -2.007], [-2.007, 1.422, -2.007], [-10.037, 2.833, 0.0], [-6.022, 2.833, 0.0], [-2.007, 2.833, 0.0], [-8.029, 4.245, 0.0], [-4.015, 4.245, 0.0], [0.0, 4.245, 0.0], [-8.029, 0.0, 2.007], [-10.037, 1.422, 2.007], [-4.015, 0.0, 2.007], [-6.022, 1.422, 2.007], [0.0, 0.0, 2.007], [-2.007, 1.422, 2.007], [-10.037, 2.833, 4.015], [-6.022, 2.833, 4.015], [-2.007, 2.833, 4.015], [-8.029, 4.245, 4.015], [-4.015, 4.245, 4.015], [0.0, 4.245, 4.015], [-8.029, 0.0, 6.022], [-10.037, 1.422, 6.022], [-4.015, 0.0, 6.022], [-6.022, 1.422, 6.022], [0.0, 0.0, 6.022], [-2.007, 1.422, 6.022], [-8.005, 4.219, 7.993], [-0.027, 4.219, 7.993], [-4.016, 4.294, 8.122], [-10.038, 2.885, 7.964], [-5.972, 2.81, 8.063], [-2.061, 2.81, 8.063], [-8.084, 5.732, 9.892], [-11.995, 5.733, 9.891], [-10.04, 1.506, 9.951], [-6.053, 1.387, 10.093], [-1.982, 1.387, 10.093], [-4.017, 5.569, 10.353], [-10.043, 2.769, 12.047], [-8.249, 4.533, 12.062], [-11.836, 4.534, 12.062], [-6.529, 2.75, 12.076], [-1.511, 2.751, 12.076], [-4.02, 3.708, 12.245], [-10.043, 1.432, 13.708], [-7.021, 1.444, 13.745], [-1.022, 1.443, 13.746], [-4.021, 1.444, 13.811], [-10.043, 5.041, 13.931], [-7.038, 5.056, 14.093], [-1.004, 5.057, 14.093], [-4.022, 5.083, 14.194], [-8.497, 2.938, 14.185], [-11.59, 2.937, 14.184], [-2.579, 2.958, 14.283], [-5.463, 2.957, 14.282], [-5.522, 0.816, 14.258], [-2.521, 0.816, 14.259], [-8.54, 0.824, 14.316], [-11.546, 0.825, 14.314], [-10.043, 3.58, 15.586], [-7.02, 3.563, 15.655], [-1.024, 3.563, 15.656], [-4.021, 3.581, 15.736], [-10.044, 1.432, 15.846], [-7.028, 1.44, 15.891], [-1.014, 1.44, 15.892], [-4.02, 1.449, 15.955], [-11.589, 5.055, 16.11], [-8.499, 5.054, 16.111], [-2.51, 5.063, 16.161], [-5.533, 5.064, 16.159], [-8.542, 2.901, 16.36], [-11.545, 2.901, 16.36], [-2.512, 2.896, 16.432], [-5.53, 2.896, 16.431], [-7.038, 5.672, 17.6], [-10.044, 5.673, 17.558], [-1.005, 5.671, 17.601], [-4.022, 5.67, 17.617], [-7.047, 3.543, 17.824], [-10.044, 3.547, 17.781], [-0.995, 3.543, 17.826], [-4.021, 3.546, 17.855], [-5.534, 1.463, 18.093], [-8.537, 1.464, 18.067], [-11.552, 1.465, 18.068], [-2.509, 1.462, 18.094], [-5.533, 5.004, 18.343], [-8.545, 5.005, 18.31], [-11.542, 5.004, 18.308], [-2.511, 5.004, 18.346], [-7.039, 2.092, 19.518], [-10.044, 2.096, 19.501], [-1.005, 2.09, 19.52], [-4.021, 2.091, 19.528], [-7.041, 5.631, 19.761], [-10.044, 5.63, 19.746], [-1.0, 5.63, 19.763], [-4.023, 5.63, 19.772], [-5.534, 3.559, 20.027], [-8.541, 3.558, 20.014], [-11.549, 3.56, 20.014], [-2.508, 3.556, 20.027], [-5.531, 1.428, 20.269], [-8.544, 1.43, 20.255], [-11.544, 1.429, 20.257], [-2.511, 1.428, 20.273], [-7.038, 4.184, 21.455], [-10.044, 4.185, 21.448], [-1.007, 4.182, 21.455], [-4.021, 4.182, 21.458], [-7.029, 2.058, 21.699], [-10.05, 2.06, 21.693], [-0.998, 2.059, 21.701], [-4.031, 2.058, 21.703], [-5.532, 5.644, 21.965], [-8.547, 5.643, 21.946], [-11.546, 5.646, 21.966], [-2.508, 5.642, 21.951], [-5.529, 3.521, 22.191], [-8.538, 3.521, 22.185], [-11.547, 3.519, 22.194], [-2.517, 3.52, 22.191]]}}], "notes_on_the_results": {"notes": ["the search could add or remove atoms at the chemical potentials given, as if from a reservoir, and the interface energy includes what that gained; had the two crystals been their only source, with pure elements left over or the alloy's proportions shifted, the same cells would give 2.26 J/m², or less if those elements reacted in turn"]}, "run_times": ["structure search with the learned potential PET-MAD, 8 runs (120 to 260 atoms): 505 to 1,355 s each on 16 vCPUs (AMD EPYC, Intel Xeon).", "r²SCAN relaxation in our DFT code, 4 runs (120 to 210 atoms): 156 to 417 s each on 16 vCPUs (AMD EPYC, Intel Xeon).", "r²SCAN single point in our DFT code (209 atoms): 2,324 s on 16 vCPUs (Intel Xeon).", "r²SCAN single point in our DFT code, 3 runs (120 to 210 atoms): 203 to 423 s each on 16 vCPUs (AMD EPYC)."]}